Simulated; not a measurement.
{"formula": "C7H6MnN4O2", "space_group": "P2_1/c", "property": "band gap", "method": {"name": "HSE06, without phonons or spin–orbit coupling", "program": "dft", "known_error": "In our tests on eight chalcogenides of divalent manganese, HSE06 missed the measured gap by 0.3 eV on average, and was about 1 eV too narrow in the one oxide."}, "notes": ["Excitations within a partly filled d shell can absorb light far below this gap.", "Coordinates of k are in the reciprocal axes of the conventional cell.", "The remaining notes are on the crystal's structure and ground state.", "r²SCAN makes azides too stable beside N₂. So an azide can seem stable though the real one would release energy by giving off N₂.", "r²SCAN+rVV10 can choose the wrong magnetic order, or give one to a crystal that really has none."], "caution": "The crystal's structure or ground state is in some doubt; see the notes after the results.", "values": {"band_gap_eV": 3.54, "gap_type": "indirect", "valence_top_at": "zone-boundary point k = (0, 0, 0.5)", "conduction_bottom_at": "zone-boundary point k = (0.5, 0.5, −0.5)", "least_direct_gap_eV": 3.6, "least_direct_gap_at": "zone-boundary point k = (0, 0, 0.5)"}, "structure": {"cell": {"a": 9.204, "b": 10.963, "c": 7.8, "beta": 105.05}, "sites": [["Mn", "4e", 0.0175, 0.1276, 0.3774], ["C", "4e", 0.2261, 0.1999, 0.1414], ["C", "4e", 0.3265, 0.5935, 0.3536], ["C", "4e", 0.3805, 0.1623, 0.1416], ["C", "4e", 0.3868, 0.7011, 0.4388], ["C", "4e", 0.4121, 0.5215, 0.2689], ["C", "4e", 0.442, 0.0543, 0.2257], ["C", "4e", 0.4686, 0.2354, 0.0619], ["O", "4e", 0.1437, 0.124, 0.1945], ["O", "4e", 0.1831, 0.193, 0.5892], ["N", "4e", 0.0832, 0.6901, 0.6731], ["N", "4e", 0.0939, 0.6302, 0.7996], ["N", "4e", 0.1035, 0.5691, 0.927], ["N", "4e", 0.1779, 0.5573, 0.3488], ["H", "4e", 0.1459, 0.5862, 0.458], ["H", "4e", 0.1688, 0.0352, 0.8412], ["H", "4e", 0.3226, 0.7563, 0.5087], ["H", "4e", 0.3742, -0.003, 0.2881], ["H", "4e", 0.3631, 0.0613, 0.7027], ["H", "4e", 0.4215, 0.181, 0.4972]], "relaxed_in": "r²SCAN+rVV10", "starting_structure": "a measured one from the Crystallography Open Database"}, "ground_state": {"method": "r²SCAN+rVV10", "program": "dft", "energy_above_hull_meV_per_atom": 226, "band_gap_eV": 2.25, "magnetic_order": "antiferromagnetic"}, "notes_on_the_results": {"notes": ["The remaining notes are on the crystal's structure and ground state.", "Its volume ends 6% smaller than in the measured structure from which it began."]}, "run_times": {"this_property": ["HSE06 single point with band energies (80 atoms, 12 k-points, bands at 6 k-points, spin-polarised): 82 s on 32 vCPUs (AMD EPYC)."]}}